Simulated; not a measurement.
{"title": "HCl breaking the last Si–O back bond of (*O)SiF₃, on amorphous SiO₂ with 4.1 OH per nm² (after 2 HF), at site 1", "sort": "cleavage of the last back bond", "process": "chemical etching, by neutral molecules or atoms in a vacuum, with no ions, light or solvent", "equation": "(*O)SiF₃ + HCl(g) → *OH + SiClF₃(g)", "notation": "A star marks an atom that is bound to the rest of the solid, a dot a dangling bond, and (g) one molecule or atom in the gas.", "surface": "amorphous SiO₂ with 4.1 OH per nm². On the reacting Si atom, F took the place of OH. The surface had already been through (*O)₃SiF + HF(g) → (*O)₂SiF₂ + *OH. Then came (*O)₂SiF₂ + HF(g) → (*O)SiF₃ + *OH. Each earlier step gave the lowest such product that a search found, whatever its barrier. The values are those of this slab's site 1 alone, and a glass's other sites can differ widely, even with the same formula.", "molecules": ["HCl, hydrogen chloride"], "series": [{"series": "A molecule breaks one of a surface atom's bonds (the proton's relay: none; the surface: amorphous SiO₂ with 4.1 OH per nm²; the site: 1; the bond: to *O (a back bond); the atom's end groups: F₃; the atom's bonds to the solid: 1; the earlier steps: 2 × HF)", "what_changes": "the etchant", "here": "HCl"}, {"series": "A molecule breaks one of a surface atom's bonds (the etchant: HCl; the surface: amorphous SiO₂ with 4.1 OH per nm²; the site: 1; the bond: to *O (a back bond); the atom's end groups: F₃; the atom's bonds to the solid: 1; the earlier steps: 2 × HF)", "what_changes": "the proton's relay", "here": "none"}, {"series": "A molecule breaks one of a surface atom's bonds (the etchant: HCl; the proton's relay: none; the atom's end groups: F₃; the atom's bonds to the solid: 1; the earlier steps: 2 × HF; the kind of bond: one to the solid)", "what_changes": "the surface and its site", "here": "amorphous SiO₂ with 4.1 OH per nm²; site 1; (*O)SiF₃; bond to *O (a back bond)"}, {"series": "A molecule breaks one of a surface atom's bonds (the etchant: HCl; the proton's relay: none; the surface: amorphous SiO₂ with 4.1 OH per nm²; the site: 1; the atom's end groups at first: F; the kind of bond: one to the solid; the earlier steps' gas: HF)", "what_changes": "the number of earlier steps on that atom", "here": "2, (*O)SiF₃, bond to *O (a back bond)"}], "method": {"slab": "The slab was cut from a glass that the learned potential PET-MAD-S 1.6 quenched from the melt, and that r²SCAN+rVV10 relaxed to zero stress. Its lower part is held, and the cut bonds there are capped with H or OH. That potential chose which silanols to condense, and annealed the top, and r²SCAN+rVV10 then chose among several forms. For this record DFT relaxed all but the 34 held atoms of the slab's 104 (Si₂₉H₁₃O₅₉F₃), in a periodic cell of 12.05 by 12.04 Å at 91° (1.45 nm²) that is 27.5 Å high.", "dft": "Plane-wave PAW DFT, with a cutoff of 570 eV (around which the plane waves fade out), the Γ point alone, Gaussian smearing of 0.01 eV and a dipole correction. Each gas is one molecule in a box, at the same cutoff. Structures were converged on r²SCAN+rVV10's own forces, to 0.03 eV/Å unless a doubt says otherwise, by our optimiser, in which a learned potential only chooses the next point. Each energy is then a single point with a search for lower electronic states, magnetic ones included. The values in HSE06-D3(BJ), rev-vdW-DF2, RPBE and ωB97M-V are such single points on r²SCAN+rVV10's structures, and not those methods' own minima or saddles. RPBE has no dispersion term, so can put a state that dispersion binds, as it does a large adsorbed molecule, far too high.", "search": "Paths were searched with the potential PET-MAD (PET-MAD-S 1.6, learned from r²SCAN without spin), with D3(BJ) added. From 1 choice of reacting atoms it relaxed 177 poses with the bonds half made, tried to climb from 9 of them to saddles, and drove the bonds from 16 other starts, and found 17 paths, repeats included. 3 of the lowest paths were then tried in DFT. The record gives one that runs downhill from the gas if there is one, and otherwise the lowest, preferring those without side reactions. Each saddle has a negative curvature in DFT, and was followed down on both sides. A lower path, or another reaction altogether, may exist. Any barrier between the gas and the path's start wasn't searched for in DFT. Beside those counts, a second search from 25 new starts, with another learned potential, offered DFT one further path. The lowest product was also sought by a second search, from new starts.", "clusters": "A value “on a cluster” is the slab's in ωB97M-V, plus the named method's less ωB97M-V's on H4ClF3OSi2, which is cut from each structure around the reacting atoms, with H on its 3 cut bonds. A gas is its own cluster. Those runs are the DFT code's, all-electron and scalar-relativistic, with the functionals in x2c-TZVPPall with added diffuse functions, and with no counterpoise correction. CCSD(T) is on restricted Hartree–Fock orbitals, with a frozen core and frozen natural orbitals, in x2c-TZVPPall, and MP2 adds the step to x2c-QZVPPall with diffuse functions, without extrapolating. Whatever the cluster leaves out, such as most of a molecule's binding by dispersion, stays the hybrid's. As a test of the cut, the change from r²SCAN+rVV10 to ωB97M-V in the barrier differs by 0.02 eV between cluster and slab, or 1% of that value. The lowest product has a cluster of its own, around its reacting atoms and any other changed bonds, which is cut from the surface before the step too. No test of that cut is given.", "zero_point_terms": "They are harmonic, from the vibrations of 8 atoms at and around the reacting bonds, with all the others held.", "warnings": "The optimiser's points go through the program's interface for dynamics, which can warn of a trajectory's energy whenever the search jumps to an unrelated structure. A real change of electronic state at a given structure shows against its single point, and is then listed as a doubt."}, "known_errors": ["Where 17 saddles from the same search were set against experiments, mostly for small molecules on silicon and metals, r²SCAN+rVV10's energy from the gas was off by 0.38 eV on average (70% of their mean size), and too low in 16. Against seven measured activation energies of eliminations from silanes, halodisilanes and germanes in the gas, r²SCAN+rVV10 with zero-point terms was off by 0.18 eV on average (8%), and missed our mark on the changes between like reactions (0.28 eV off, or about 100% of their mean size). On those molecules ωB97M-V (7%) and CCSD(T) (5%) met our marks. The highest step of one atom's removal didn't predict the measured activation energies of eight whole etches of Si and SiO₂, and missed our mark. Three of those, all by halogens or their atoms, had a stage for which no path to a stable product was found, and the other five were off by 0.8 eV on average (about 80%).", "In a random 44 steps with a whole barrier, a harder search from another seed moved that by a mean 0.04 eV (3%), and lowered no highest saddle by over 0.05 eV, but in two it found only a barrier 0.3 or 0.5 eV (5 or 48%) higher. Of eight with a partial or stray path, it lowered one by 1.05 eV (75% of those barriers' mean). Of 11 with no barrier, it gave a saddle in one. ", "Energies are electronic ones, extrapolated to no smearing, with no zero-point, thermal or entropy terms and no spin–orbit coupling. They hold for this slab and coverage, and the slab's size wasn't varied for this case.", "A surface that earlier steps prepared may not be in its lowest form. "], "doubts": ["This is one patch of 1.5 nm² of one glass, whose sites differ from each other and from other patches'. It has strained small rings, and hollows about 5 Å deep."], "reacting_bonds": {"mechanism_searched": "The reacting Si atom gains Cl, and the O atom from which it parts gains H.", "site_and_mechanism": "directly", "bonds_to_form": ["Si74–Cl105", "O78–H106"], "bonds_to_break": ["Cl105–H106", "Si74–O78"]}, "outcome": "One saddle was found on the path.", "values": [{"quantity": "barrier", "definition": "The energy of the saddle less that of the path's start.", "eV": {"r²SCAN+rVV10": 1.31, "CCSD(T) on a cluster": 1.54, "HSE06-D3(BJ)": 1.34, "rev-vdW-DF2": 1.28, "RPBE": 1.31, "ωB97M-V": 1.42}, "agreement": "The slab's 4 methods with dispersion span 0.14 eV, or 11% of r²SCAN+rVV10's value.", "zero_point_term_to_add_eV": {"r²SCAN+rVV10": 0.01}}, {"quantity": "saddle's energy from the gas", "definition": "The energy of the saddle less that of the reactants apart. It's negative where the saddle lies below the gas's level.", "eV": {"r²SCAN+rVV10": 0.9, "CCSD(T) on a cluster": 1.18, "HSE06-D3(BJ)": 0.93, "rev-vdW-DF2": 0.91, "RPBE": 1.27, "ωB97M-V": 1.05}, "agreement": "The slab's 4 methods with dispersion agree on the sign, and span 0.15 eV, or 17% of r²SCAN+rVV10's value. RPBE, without dispersion, has the same sign as r²SCAN+rVV10.", "zero_point_term_to_add_eV": {"r²SCAN+rVV10": 0.06}}, {"quantity": "reverse barrier", "definition": "The energy of the saddle less that of the path's end.", "eV": {"r²SCAN+rVV10": 0.8, "CCSD(T) on a cluster": 0.94, "HSE06-D3(BJ)": 0.85, "rev-vdW-DF2": 0.82, "RPBE": 1.14, "ωB97M-V": 0.9}, "agreement": "The slab's 4 methods with dispersion span 0.10 eV, or 12% of r²SCAN+rVV10's value.", "zero_point_term_to_add_eV": {"r²SCAN+rVV10": -0.07}}, {"quantity": "adsorption energy", "definition": "The energy of the path's start less that of the reactants apart. It's negative where the gas binds, before it reacts. Only places near the reacting sites were searched.", "eV": {"CCSD(T) on a cluster": -0.35, "HSE06-D3(BJ)": -0.4, "rev-vdW-DF2": -0.37, "RPBE": -0.04, "ωB97M-V": -0.37}, "zero_point_term_to_add_eV": {"r²SCAN+rVV10": 0.05}}, {"quantity": "reaction energy", "definition": "The energy of the products apart less that of the reactants apart. It's negative where the step releases energy. The surface after was relaxed from this path's end, and may not be in its lowest form.", "eV": {"r²SCAN+rVV10": 0.52, "CCSD(T) on a cluster": 0.62, "HSE06-D3(BJ)": 0.48, "rev-vdW-DF2": 0.42, "RPBE": 0.07, "ωB97M-V": 0.55}, "agreement": "The slab's 4 methods with dispersion agree on the sign, and span 0.13 eV, or 25% of r²SCAN+rVV10's value. RPBE, without dispersion, has the same sign as r²SCAN+rVV10.", "zero_point_term_to_add_eV": {"r²SCAN+rVV10": 0.11}}, {"quantity": "reaction energy to the lowest product found", "definition": "The same equation's energy, to the lowest product of a separate search over sites and conformers, which a learned potential proposed and DFT relaxed. No path to that product was calculated. This case's series take this value. Its route or site: directly. In it O78 is bonded to H106 and Si71; H106 is bonded to O78.", "eV": {"r²SCAN+rVV10": 0.35, "CCSD(T) on a cluster": 0.45, "HSE06-D3(BJ)": 0.33, "rev-vdW-DF2": 0.25, "RPBE": -0.01, "ωB97M-V": 0.38}, "agreement": "The slab's 4 methods with dispersion agree on the sign, and span 0.13 eV, or 37% of r²SCAN+rVV10's value."}, {"quantity": "reaction energy before anything leaves", "definition": "The energy of the path's end less that of the reactants apart.", "eV": {"r²SCAN+rVV10": 0.1, "CCSD(T) on a cluster": 0.24, "HSE06-D3(BJ)": 0.08, "rev-vdW-DF2": 0.09, "RPBE": 0.13, "ωB97M-V": 0.15}, "agreement": "The slab's 4 methods with dispersion agree on the sign, and span 0.07 eV. RPBE, without dispersion, has the same sign as r²SCAN+rVV10.", "zero_point_term_to_add_eV": {"r²SCAN+rVV10": 0.13}}, {"quantity": "desorption energy of what leaves", "definition": "The energy of the products apart less that of the path's end. It includes the surface's relaxation afterwards, and no barrier to it was searched for. In r²SCAN+rVV10 its surface after the step lies 0.17 eV above the lowest product found, so a better way to the gas may need up to that much less.", "eV": {"r²SCAN+rVV10": 0.42, "CCSD(T) on a cluster": 0.37, "HSE06-D3(BJ)": 0.4, "rev-vdW-DF2": 0.33, "RPBE": -0.06, "ωB97M-V": 0.4}, "agreement": "The slab's 4 methods with dispersion agree on the sign, and span 0.09 eV, or 21% of r²SCAN+rVV10's value. RPBE, without dispersion, has the opposite sign to r²SCAN+rVV10.", "zero_point_term_to_add_eV": {"r²SCAN+rVV10": -0.02}}], "rate_constants": {"about": "log₁₀ of rates in s⁻¹ over one saddle at one site, by harmonic transition-state theory. Each takes its method's energies, and r²SCAN+rVV10's quantum vibrations of the atoms that the zero-point terms cover, with those under 50 cm⁻¹ raised to that. The spread is that of the methods with dispersion. It isn't the whole error, since tunnelling, other paths, anharmonic motion and the other atoms' entropy are left out. None is given where a barrier is too low for the theory, or from a molecule that the method binds by under 3kT. They haven't been checked against measurements, and aren't rates of growth or etching.", "tables": [{"of": "From the gas over the saddle. It's for a free site and an ideal gas at 1 Torr, and holds while adsorbed molecules mostly desorb again. None is given where they would mostly fill the site.", "rates": [{"celsius": 25, "log10_per_second": {"r²SCAN+rVV10": -14.1, "CCSD(T) on a cluster": -18.8, "HSE06-D3(BJ)": -14.6, "rev-vdW-DF2": -14.2, "RPBE": -20.3, "ωB97M-V": -16.5}, "spread_in_decades": 4.7}, {"celsius": 250, "log10_per_second": {"r²SCAN+rVV10": -7.2, "CCSD(T) on a cluster": -9.9, "HSE06-D3(BJ)": -7.5, "rev-vdW-DF2": -7.2, "RPBE": -10.7, "ωB97M-V": -8.6}, "spread_in_decades": 2.7}, {"celsius": 600, "log10_per_second": {"r²SCAN+rVV10": -3.4, "CCSD(T) on a cluster": -5.0, "HSE06-D3(BJ)": -3.6, "rev-vdW-DF2": -3.5, "RPBE": -5.6, "ωB97M-V": -4.3}, "spread_in_decades": 1.6}]}, {"of": "From the path's start over the saddle. The molecule can desorb instead, so this doesn't rank gases by how readily they react.", "rates": [{"celsius": 25, "log10_per_second": {"r²SCAN+rVV10": -10.6, "CCSD(T) on a cluster": -14.4, "HSE06-D3(BJ)": -11.0, "rev-vdW-DF2": -10.0, "RPBE": null, "ωB97M-V": -12.4}, "spread_in_decades": 4.4}, {"celsius": 250, "log10_per_second": {"r²SCAN+rVV10": -1.1, "CCSD(T) on a cluster": -3.2, "HSE06-D3(BJ)": -1.3, "rev-vdW-DF2": -0.7, "RPBE": null, "ωB97M-V": -2.1}, "spread_in_decades": 2.5}, {"celsius": 600, "log10_per_second": {"r²SCAN+rVV10": 3.9, "CCSD(T) on a cluster": 2.6, "HSE06-D3(BJ)": 3.8, "rev-vdW-DF2": 4.1, "RPBE": null, "ωB97M-V": 3.3}, "spread_in_decades": 1.5}]}, {"of": "Backwards from the path's end over the saddle. The molecule can desorb instead, so this doesn't rank gases by how readily they react.", "rates": [{"celsius": 25, "log10_per_second": {"r²SCAN+rVV10": -0.5, "CCSD(T) on a cluster": -2.8, "HSE06-D3(BJ)": -1.4, "rev-vdW-DF2": -0.7, "RPBE": null, "ωB97M-V": -2.1}, "spread_in_decades": 2.3}, {"celsius": 250, "log10_per_second": {"r²SCAN+rVV10": 4.8, "CCSD(T) on a cluster": 3.5, "HSE06-D3(BJ)": 4.3, "rev-vdW-DF2": 4.7, "RPBE": null, "ωB97M-V": 3.9}, "spread_in_decades": 1.3}, {"celsius": 600, "log10_per_second": {"r²SCAN+rVV10": 7.6, "CCSD(T) on a cluster": 6.8, "HSE06-D3(BJ)": 7.3, "rev-vdW-DF2": 7.6, "RPBE": null, "ωB97M-V": 7.1}, "spread_in_decades": 0.8}]}]}, "states": {"about": "All of these are r²SCAN+rVV10's, unless a key names another method. An atom's number is its place in the cell, and a bonded neighbour is any atom within about 1.3 times the sum of the covalent radii, which at a saddle can be a mere contact. Energies count from the surface before the step, with any arriving gas far away. An imaginary wavenumber is from DFT's curvature along a direction that the optimiser's model gave, so its size is a lower limit. Stiff vibrations are the harmonic ones above 1300 cm⁻¹, of the atoms around the reacting bonds alone. A slab's gap and edges are those of the whole thin slab at its k-points, surface states and underside included, so they aren't the material's own. Where a molecule has no bound empty level, its LUMO is a state of its box. The dipole is the whole cell's, and is positive where its positive end is on top.", "in_order": [{"state": "the surface before the step", "is": "a minimum", "lengths_Å": {"Si74–O78": 1.6}, "bonded_neighbours_Å": {"Si74": "F100 1.56, F103 1.57, F101 1.57, O78 1.60", "O78": "Si74 1.60, Si71 1.63"}, "bader_charges_e": {"Si74": 3.39, "O78": -1.68}, "gap_eV": {"r²SCAN+rVV10": 6.44, "HSE06-D3(BJ)": 7.54}, "band_edges_from_the_vacuum_eV": {"r²SCAN+rVV10": {"highest_filled": -8.2, "lowest_empty": -1.76}, "HSE06-D3(BJ)": {"highest_filled": -9.14, "lowest_empty": -1.6}}, "dipole_e_Å": -0.34, "angles_deg": {"Si74–O78–Si71": 142}}, {"state": "the arriving gas", "is": "a molecule of HCl", "lengths_Å": {"Cl105–H106": 1.28}, "stiff_vibrations_per_cm": [2973], "bonded_neighbours_Å": {"Cl105": "H106 1.28", "H106": "Cl105 1.28"}, "bader_charges_e": {"Cl105": -0.29, "H106": 0.29}, "homo_lumo_gap_eV": {"r²SCAN+rVV10": 7.77, "HSE06-D3(BJ)": 8.29}}, {"state": "the path's start", "is": "a minimum", "lengths_Å": {"Si74–Cl105": 3.85, "O78–H106": 3.97, "Cl105–H106": 1.3, "Si74–O78": 1.6}, "stiff_vibrations_per_cm": [2662], "bonded_neighbours_Å": {"Si74": "F100 1.56, F101 1.57, F103 1.57, O78 1.60", "O78": "Si74 1.60, Si71 1.63", "Cl105": "H106 1.30", "H106": "Cl105 1.30"}, "bader_charges_e": {"Si74": 3.39, "O78": -1.68, "Cl105": -0.38, "H106": 0.37, "sum over the atoms from the gas": -0.01}, "gap_eV": {"r²SCAN+rVV10": 6.45, "HSE06-D3(BJ)": 7.54}, "dipole_e_Å": -0.52}, {"state": "the saddle", "is": "a saddle", "energy_eV": 0.9, "lengths_Å": {"Si74–Cl105": 2.59, "O78–H106": 1.07, "Cl105–H106": 1.75, "Si74–O78": 1.72}, "angles_deg": {"H106–Cl105–Si74": 55, "O78–Si74–Cl105": 72, "Cl105–H106–O78": 136, "Si74–O78–H106": 98}, "imaginary_wavenumber_per_cm": 211, "stiff_vibrations_per_cm": [2175], "bonded_neighbours_Å": {"Si74": "F100 1.56, F101 1.56, F103 1.60, O78 1.72, Cl105 2.59", "O78": "H106 1.07, Si71 1.70, Si74 1.72", "Cl105": "Si74 2.59", "H106": "O78 1.07"}, "bader_charges_e": {"Si74": 3.35, "O78": -1.57, "Cl105": -0.67, "H106": 0.62}, "gap_eV": {"r²SCAN+rVV10": 5.92, "HSE06-D3(BJ)": 6.78}, "dipole_e_Å": -0.68}, {"state": "the path's end", "is": "a minimum", "energy_eV": 0.1, "lengths_Å": {"Si74–Cl105": 1.99, "O78–H106": 0.98, "Cl105–H106": 3.07, "Si74–O78": 2.85}, "stiff_vibrations_per_cm": [3471], "bonded_neighbours_Å": {"Si74": "F101 1.57, F100 1.57, F103 1.58, Cl105 1.99", "O78": "H106 0.98, Si71 1.61", "Cl105": "Si74 1.99", "H106": "O78 0.98"}, "bader_charges_e": {"Si74": 3.32, "O78": -1.5, "Cl105": -0.76, "H106": 0.66}, "gap_eV": {"r²SCAN+rVV10": 6.38, "HSE06-D3(BJ)": 7.47}, "dipole_e_Å": -0.34}, {"state": "the surface after the step", "is": "a minimum", "lengths_Å": {"O78–H106": 0.97}, "stiff_vibrations_per_cm": [3545], "bonded_neighbours_Å": {"O78": "H106 0.97, Si71 1.60", "H106": "O78 0.97"}, "bader_charges_e": {"O78": -1.49, "H106": 0.65}, "gap_eV": {"r²SCAN+rVV10": 6.25, "HSE06-D3(BJ)": 7.34}, "band_edges_from_the_vacuum_eV": {"r²SCAN+rVV10": {"highest_filled": -7.93, "lowest_empty": -1.68}, "HSE06-D3(BJ)": {"highest_filled": -8.88, "lowest_empty": -1.54}}, "dipole_e_Å": -0.25}, {"state": "the leaving gas", "is": "a molecule of SiClF₃", "lengths_Å": {"Si74–Cl105": 2.0}, "bonded_neighbours_Å": {"Si74": "F103 1.56, F101 1.56, F100 1.56, Cl105 2.00", "Cl105": "Si74 2.00"}, "bader_charges_e": {"Si74": 3.32, "Cl105": -0.77}, "homo_lumo_gap_eV": {"r²SCAN+rVV10": 8.66, "HSE06-D3(BJ)": 9.2}}]}, "structures": {"about": "Positions in Å of the reacting groups and the atoms that hold them, with the vacuum along +z. The minima and saddles are r²SCAN+rVV10's. The slab is periodic in its plane, so two bonded atoms may be printed a cell apart.", "the path's start": "Si71 10.74 0.31 14.55; Si74 8.89 0.85 16.90; O78 9.47 0.20 15.56; F100 7.78 -0.06 17.52; F101 10.04 0.99 17.97; F103 8.33 2.30 16.69; Cl105 11.53 -1.91 17.38; H106 11.78 -2.88 16.55", "the saddle": "Si71 10.90 0.34 14.46; Si74 9.27 1.10 17.07; O78 9.73 0.17 15.69; F100 7.81 1.34 17.57; F101 10.37 1.04 18.18; F103 9.58 2.51 16.36; Cl105 8.80 -1.39 17.58; H106 9.49 -0.79 16.09", "the path's end": "Si71 10.70 0.34 14.60; Si74 9.43 1.79 18.12; O78 9.52 0.28 15.69; F100 9.51 2.69 19.40; F101 10.78 0.98 18.08; F103 9.38 2.80 16.92; Cl105 7.80 0.65 18.26; H106 8.78 -0.33 15.52"}, "run_times": ["r²SCAN+rVV10 relaxation, with the learned potential PET-MAD choosing the steps, 17 runs (100 to 106 atoms): 38 to 103 s each on 16 vCPUs (AMD EPYC, Intel Xeon).", "r²SCAN+rVV10 single point, with a search for lower electronic states, 20 runs (100 to 106 atoms): 43 to 111 s each on 16 vCPUs (AMD EPYC, Intel Xeon).", "search for the lowest product with the learned potential PET-MAD and D3(BJ), 3 runs (102 to 106 atoms): 448 to 750 s each on 16 vCPUs (AMD EPYC, Intel Xeon).", "r²SCAN+rVV10 relaxation of a molecule in the DFT code, with the learned potential PET-MAD choosing the steps, 4 runs (2 to 5 atoms): 11 to 35 s each on 8 vCPUs (AMD EPYC).", "r²SCAN+rVV10 single point of a molecule in the DFT code, with a search for lower electronic states, 4 runs (2 to 5 atoms): 14 to 36 s each on 8 vCPUs (AMD EPYC).", "relaxations with the learned potential PET-MAD and D3(BJ) (104 atoms): 745 s on 8 vCPUs (AMD EPYC).", "search for the step's paths with the learned potential PET-MAD and D3(BJ) (106 atoms): 6,312 s on 16 vCPUs (AMD EPYC).", "starts for a second search with the learned potential PET-MAD and D3(BJ) (106 atoms): 344 s on 8 vCPUs (Intel Xeon).", "searches for saddles and their ends with a learned potential, and not DFT (106 atoms): 20 s on one shared H100.", "single points on a second search's paths with the learned potential PET-MAD and D3(BJ) (106 atoms): 98 s on 4 vCPUs (AMD EPYC).", "r²SCAN+rVV10 search for saddles and their ends in the DFT code, with the learned potential PET-MAD choosing the steps (106 atoms): 857 s on 16 vCPUs (Intel Xeon).", "first guesses at the step's saddles with the learned potential PET-MAD and D3(BJ) (106 atoms): 413 s on 16 vCPUs (AMD EPYC).", "relaxations with a learned potential, and not DFT (101 atoms): 49 s on one shared H100.", "checks of the proposed structures with the learned potential PET-MAD and D3(BJ) (106 atoms): 47 s on 8 vCPUs (AMD EPYC).", "rev-vdW-DF2 single point, with a search for lower electronic states, 2 runs (101 to 104 atoms): 48 to 82 s each on 16 vCPUs (AMD EPYC, Intel Xeon).", "RPBE single point, with a search for lower electronic states, 2 runs (101 to 104 atoms): 28 to 34 s each on 16 vCPUs (AMD EPYC, Intel Xeon).", "HSE06-D3(BJ) single point, with a search for lower electronic states, 2 runs (101 to 104 atoms): 12 to 15 s each on one H200.", "ωB97M-V single point, with a search for lower electronic states, 2 runs (101 to 104 atoms): 27 to 29 s each on one H200.", "rev-vdW-DF2 single point of a molecule in the DFT code, with a search for lower electronic states, 2 runs (2 to 5 atoms): 11 to 37 s each on 8 vCPUs (AMD EPYC, Intel Xeon).", "RPBE single point of a molecule in the DFT code, with a search for lower electronic states, 2 runs (2 to 5 atoms): 6 to 13 s each on 8 vCPUs (AMD EPYC, Intel Xeon).", "HSE06-D3(BJ) single point of a molecule in the DFT code, with a search for lower electronic states, 2 runs (2 to 5 atoms): 11 to 39 s each on 8 vCPUs (AMD EPYC, Intel Xeon).", "ωB97M-V single point of a molecule in the DFT code, with a search for lower electronic states, 2 runs (2 to 5 atoms): 27 to 94 s each on 8 vCPUs (AMD EPYC, Intel Xeon).", "rev-vdW-DF2 single points on 4 structures in the DFT code, with a search for lower electronic states (106 atoms): 137 s on 16 vCPUs (AMD EPYC).", "RPBE single points on 4 structures in the DFT code, with a search for lower electronic states (106 atoms): 194 s on 16 vCPUs (AMD EPYC).", "HSE06-D3(BJ) single points on 4 structures in the DFT code, with a search for lower electronic states (106 atoms): 61 s on one H200.", "ωB97M-V single points on 4 structures in the DFT code, with a search for lower electronic states (106 atoms): 85 s on one H200.", "r²SCAN+rVV10 force constants by finite differences in the DFT code, 5 runs (101 to 106 atoms): 186 to 947 s each on 16 vCPUs (AMD EPYC, Intel Xeon).", "r²SCAN+rVV10 force constants by finite differences in the DFT code, 2 runs (2 to 5 atoms): 23 to 149 s each on 8 vCPUs (AMD EPYC, Intel Xeon).", "single points of a molecule or a capped cluster in HSE06-D3(BJ), ωB97M-V, r²SCAN+rVV10, in a triple-zeta basis, in the DFT code, 8 runs (2 to 11 atoms): 3 to 34 s each on 8 vCPUs (AMD EPYC, AMD EPYC 9755, Intel Xeon).", "CCSD(T) of a molecule or a capped cluster in a triple-zeta basis, with MP2 in a quadruple-zeta one, in the DFT code, 4 runs (9 to 11 atoms): 25 to 35 s each on 16 vCPUs (AMD EPYC, Intel Xeon).", "CCSD(T) of a molecule or a capped cluster in a triple-zeta basis, with MP2 in a quadruple-zeta one, in the DFT code, 4 runs (2 to 6 atoms): 3 to 17 s each on 8 vCPUs (AMD EPYC, AMD EPYC 9755, Intel Xeon)."]}